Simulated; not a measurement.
{"formula": "La3Cu2Al4", "space_group": "C2/m", "property": "plasma frequency and Fermi velocity", "method": {"name": "r²SCAN", "program": "The DFT code and BoltzTraP2 26.3.1", "known_error": "In our tests on 28 metals, its plasma frequencies missed the measured ones by 13% in the median and were mostly too high, most of all in the magnets Fe and FeSn, at 1.7 and 2.6 times the measured."}, "notes": ["BoltzTraP2 interpolated the bands from 2101 irreducible k-points. The sums over the Fermi surface are at 300 K, without spin–orbit coupling. The plasma frequency is Drude's, unscreened. All electrons are taken to have one mean free path λ, which isn't calculated. Correlations that make electrons heavier are left out."], "structure": {"cell": {"a": 10.745, "b": 4.572, "c": 8.613, "beta": 100.34}, "sites": [["La", "2a", 0, 0, 0], ["La", "4i", 0.3855, 0, 0.3013], ["Cu", "4i", 0.3188, 0, 0.6481], ["Al", "4i", 0.1104, 0, 0.4274], ["Al", "4i", 0.2802, 0, 0.9204]], "relaxed_in": "r²SCAN", "starting_structure": "a calculated one from the Alexandria database"}, "values": {"plasma_frequency_eV": 2.93, "rms_fermi_velocity_1e5_m_per_s": 3.49, "resistivity_times_mean_free_path_1e-16_ohm_m2": 22.2, "lowest_plasma_frequency_eV": 2.55, "highest_plasma_frequency_eV": 3.46, "resistivity_times_mean_free_path_along_best_axis_1e-16_ohm_m2": 16.2, "resistivity_times_mean_free_path_along_worst_axis_1e-16_ohm_m2": 28.1}, "ground_state": {"method": "r²SCAN", "program": "dft", "energy_above_hull_meV_per_atom": 78, "magnetic_order": "none"}, "notes_on_the_results": {"notes": ["The plasma frequency is 3.46 eV along b, 2.69 at 2° from [10−1] and 2.55 at 14° from [101], with a root mean square of 2.93. On their own k-mesh, these sums have 0.63 states per eV and atom at the Fermi level.", "The resistivity times λ is 16.2 × 10⁻¹⁶ Ω m² along b, 26.2 at 9° from the normal to the ab plane and 28.1 at 9° from a, with a harmonic mean of 22.2."]}, "run_times": {"this_property": ["r²SCAN single point with band energies, 8 runs (9 atoms, 240 k-points): from 12 s (bands at 113 k-points) to 29 s (bands at 1,051 k-points) on 16 vCPUs, summing to 2.9 min.", "BoltzTraP2, band interpolation and Boltzmann transport, 4 runs (9 atoms, 5 bands): from 3 s (113 irreducible k-points) to 23 s (2,101 irreducible k-points) on 4 vCPUs (AMD EPYC), summing to 36 s.", "Together these used 48 vCPU-minutes."]}}